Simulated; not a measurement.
{"formula": "SnGe7Te8", "space_group": "R3m", "property": "dielectric response", "method": {"name": "r²SCAN perturbation theory for the field, and r²SCAN+rVV10 finite displacements for the vibrations, at 0 K", "program": "dft", "known_error": "In our tests against measurements, in r²SCAN, electronic permittivities of main-group and closed-shell compounds were typically 4% too high (65 crystals), and static ones over 40 were from 6 to 130% too high, the largest worst (8, mostly measured at room temperature)."}, "notes": ["Those differ slightly, which adds to the error of any difference between the runs, and can by itself fail a check.", "In our tests on crystals that have gaps under 1.5 eV and no Pb or Bi, the electronic permittivity was up to 40% off.", "The indices and the reflectance, at normal incidence, hold well below the gap and above the vibrations, and the polarisability is by Clausius and Mossotti's relation. A single permittivity is a mean over directions, and the single index and the reflectance follow from the mean electronic permittivity. The principal indices are listed lowest first, and the birefringence is their spread.", "Tensors have x along a and y in the plane of a and b, and a Born tensor is that of the atom at its site's listed position, with a row for each direction of the field. An element's sites are numbered in the structure's order.", "The listed frequencies are harmonic, at Γ and transverse, with each degenerate set given once. Stability away from Γ wasn't calculated.", "The static permittivity is for a cell that keeps its shape, so it leaves out any part from a piezoelectric strain.", "The remaining notes are on the crystal's structure and ground state.", "The ground state's two gaps alone don't show whether spin–orbit coupling has inverted the bands."], "caution": "Some of these results are doubtful; see the notes after them.", "values": {"static_permittivity": 82.6, "electronic_permittivity": 36.4, "ionic_permittivity": 46.2, "refractive_index": 6.04, "principal_refractive_indices": [5.608, 6.239, 6.239], "birefringence": 0.631, "reflectance_below_the_gap": 0.512, "electronic_polarisability_Å3_per_formula_unit": 98.3, "static_permittivity_tensor": [[103, 0, 0], [0, 103, 0], [0, 0, 41.7]], "electronic_permittivity_tensor": [[38.9, 0, 0], [0, 38.9, 0], [0, 0, 31.5]], "born_charges_e": [{"site": "Sn", "mean": 5.52, "tensor": [[5.95, 0, 0], [0, 5.95, 0], [0, 0, 4.67]]}, {"site": "Ge1", "mean": 5.68, "tensor": [[6.41, 0, 0], [0, 6.41, 0], [0, 0, 4.23]]}, {"site": "Ge2", "mean": 4.37, "tensor": [[5.33, -0.36, -0.18], [-0.36, 4.91, 0.1], [-0.17, 0.1, 2.88]]}, {"site": "Ge3", "mean": 4.47, "tensor": [[5.39, 0.03, 0.06], [0.03, 5.42, -0.04], [0.06, -0.04, 2.59]]}, {"site": "Te1", "mean": -4.54, "tensor": [[-5.47, 0, 0], [0, -5.47, 0], [0, 0, -2.67]]}, {"site": "Te2", "mean": -4.5, "tensor": [[-5.38, 0, 0], [0, -5.38, 0], [0, 0, -2.74]]}, {"site": "Te3", "mean": -4.81, "tensor": [[-5.44, -0.02, -0.5], [-0.02, -5.46, 0.29], [-0.47, 0.27, -3.53]]}, {"site": "Te4", "mean": -4.75, "tensor": [[-5.56, -0.03, -0.14], [-0.03, -5.59, 0.08], [-0.19, 0.11, -3.1]]}], "infrared_active_frequencies_cm-1": [51, 55, 57, 62, 73, 76, 78, 81, 88, 89, 94, 97, 98, 101, 116, 116, 127, 133, 135, 137, 138, 145, 147, 174, 174, 181], "permittivity_that_each_adds": [1.62, 0.22, 0.04, 0.22, 0.19, 0.45, 2.0, 0.01, 0.0, 0.02, 31.9, 0.84, 0.0, 4.82, 0.57, 0.0, 0.9, 0.2, 0.0, 0.0, 0.02, 0.02, 2.1, 0.01, 0.0, 0.0], "other_optical_frequencies_cm-1": [56, 74, 96, 138], "highest_polar_longitudinal_frequency_cm-1": 181}, "structure": {"cell": {"a": 8.415, "c": 21.837}, "sites": [["Sn", "3a", 0, 0, 0], ["Ge", "3a", 0, 0, 0.4979], ["Ge", "9b", 0.1672, 0.8328, 0.3267], ["Ge", "9b", 0.1662, 0.8338, 0.8279], ["Te", "3a", 0, 0, 0.2611], ["Te", "3a", 0, 0, 0.7614], ["Te", "9b", 0.1619, 0.8381, 0.5923], ["Te", "9b", 0.1685, 0.8315, 0.0964]], "relaxed_in": "r²SCAN+rVV10", "starting_structure": "an ordered model of a disordered alloy, made by putting other elements into a structure from the Materials Project or the Crystallography Open Database and relaxing it with the learned potential PET-OMat"}, "ground_state": {"method": "r²SCAN+rVV10", "program": "dft", "energy_above_hull_meV_per_atom": 30, "magnetic_order": "none"}, "notes_on_the_results": {"notes": ["The least direct gap is only 0.37 eV in r²SCAN, whose gaps are usually too narrow, so the electronic permittivity and the figures that follow from it may be too large. In our tests r²SCAN's ε∞ was 7% above measurement in GaAs, but 29% in Cu₂O, whose band edge has d states.", "Of the 46.2 that the ions add to the mean permittivity, 31.9 comes from the vibration at 94 cm⁻¹ (kinetic energy 59% Ge and 40% Te) and 4.82 from that at 101 cm⁻¹ (60% Te, 22% Sn and 18% Ge). The lowest vibration that adds 0.1 or more is at 51 cm⁻¹ (41% Te, 32% Ge and 27% Sn), and adds 1.62. The polar vibrations' mean frequency, weighted by what each adds and taken over inverse squares, is 91 cm⁻¹.", "The lowest optical vibration's kinetic energy is 41% Te, 32% Ge and 27% Sn, and the highest one's 71% Ge and 25% Te.", "Spin–orbit coupling may invert the bands, and these values, which leave it out, could then be far off.", "The remaining notes are on the crystal's structure and ground state.", "In r²SCAN+rVV10, a gap as narrow as this crystal's is often half the real one, or less."]}, "run_times": {"this_property": ["r²SCAN+rVV10 finite-difference Γ-point phonons with their ground state (16 atoms, 108 k-points): 5.4 min on 16 vCPUs (AMD EPYC).", "r²SCAN DFPT permittivity and Born charges with their ground state (16 atoms, 108 k-points, 384-point k-mesh for the field's response in a reduced basis): 8.8 min on 16 vCPUs (AMD EPYC).", "r²SCAN DFPT permittivity and Born charges with their ground state (16 atoms, 7×7×7 k-mesh, 7×7×7 k-mesh for the density and further k-points of its own for the field's response): 6.8 min on 16 vCPUs (AMD EPYC).", "Together these used 5.6 vCPU-hours."]}}